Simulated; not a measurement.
{"formula": "V4Cr5Al", "space_group": "P4/mmm", "property": "electric field gradients and quadrupole couplings", "method": {"name": "r²SCAN", "program": "dft", "known_error": "In our tests on 74 crystals, none a known magnet or with a U, 83 quadrupole couplings lay typically 10% from the measured ones, but small ones can be far off, and in four salts with nearly degenerate d orbitals Fe's Mössbauer splittings were mostly 1.6 to 3 times too large."}, "notes": ["The gradients are for atoms at rest. Vzz is the tensor's principal value of largest size. A coupling is the size of eQVzz/h, for the isotope's tabulated quadrupole moment Q (Stone, IAEA, INDC(NDS)-0833, 2021). A site's number counts its element's sites in the structure's order.", "The gradients are those of the magnetic state, whose order, uneven filling of the orbitals or slight distortion can give a site a gradient or an asymmetry that the structure's symmetry forbids. Where it makes a site's atoms differ, the largest is given. An NQR line leaves out the hyperfine field of that order, which would split it.", "The remaining notes are on the crystal's structure and ground state.", "r²SCAN puts the magnetic metals Cr, Fe and Co too low in energy beside many of their compounds, so one that has been made can seem unstable, most of all where that element is among its competing phases.", "r²SCAN can give a metal moments that are too large, or that the real one lacks, and can choose the wrong order."], "structure": {"cell": {"a": 2.974, "c": 14.853}, "sites": [["V", "2g", 0, 0, 0.0981], ["V", "2g", 0, 0, 0.2968], ["Cr", "1c", 0.5, 0.5, 0], ["Cr", "2h", 0.5, 0.5, 0.1978], ["Cr", "2h", 0.5, 0.5, 0.3928], ["Al", "1b", 0, 0, 0.5]], "relaxed_in": "r²SCAN", "starting_structure": "a calculated one from the Alexandria database"}, "values": {"sites": {"V1": {"Vzz_1e21_V_per_m2": -0.2, "asymmetry": 0.0, "isotope": "51V", "quadrupole_coupling_size_MHz": 0.251, "highest_NQR_line_MHz": 0.054}, "V2": {"Vzz_1e21_V_per_m2": 1.68, "asymmetry": 0.0, "isotope": "51V", "quadrupole_coupling_size_MHz": 2.11, "highest_NQR_line_MHz": 0.453}, "Cr1": {"Vzz_1e21_V_per_m2": -0.2, "asymmetry": 0.0, "isotope": "53Cr", "quadrupole_coupling_size_MHz": 0.74, "highest_NQR_line_MHz": 0.37}, "Cr2": {"Vzz_1e21_V_per_m2": -0.34, "asymmetry": 0.0, "isotope": "53Cr", "quadrupole_coupling_size_MHz": 1.22, "highest_NQR_line_MHz": 0.612}, "Cr3": {"Vzz_1e21_V_per_m2": -0.27, "asymmetry": 0.0, "isotope": "53Cr", "quadrupole_coupling_size_MHz": 0.995, "highest_NQR_line_MHz": 0.497}, "Al": {"Vzz_1e21_V_per_m2": -0.89, "asymmetry": 0.0, "Vzz_axis": "along c", "isotope": "27Al", "quadrupole_coupling_size_MHz": 3.14, "highest_NQR_line_MHz": 0.942}}}, "ground_state": {"method": "r²SCAN", "program": "dft", "energy_above_hull_meV_per_atom": 89, "magnetic_order": "ferrimagnetic"}, "notes_on_the_results": {"notes": ["By Löwdin's projections, Al's p orbital along the axis of Vzz holds 0.94 electrons, and the two across it 0.81 each on average. These counts move charge from anions to cations, so they compare only between sites with like neighbours, and to about 0.03 electron. In our tests an imbalance of under 0.2 electron followed the gradient poorly.", "At V1, V2, Cr1, Cr2 and Cr3, a coarser mesh of k-points may change the gradient by up to a quarter, or by 0.04 × 10²¹ V/m² where it is small."]}, "run_times": {"this_property": ["r²SCAN single point with electric field gradients, 2 runs (10 atoms, spin-polarised): 67 s (1,350 k-points) and 3.2 min (3,136 k-points) on 16 vCPUs (Intel Xeon).", "r²SCAN single point (10 atoms, 676 k-points, spin-polarised): 91 s on 4 vCPUs (Intel Xeon).", "Together these used 76 vCPU-minutes."]}}